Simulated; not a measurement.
{"material": "amorphous SiO₂/largely crystalline HfO₂ with an oxide layer of 50% La and 50% W, at 10.9×10¹⁴ cations/cm²", "family": "thinner and thicker dipole layers between amorphous silica and largely crystalline hafnia", "design": {"dopant": "W", "codopant": "La", "share": 50, "cations": 12}, "added_cations_1e14_per_cm2": {"La": 5.44, "W": 5.44}, "method": "Learned potentials made this structure. NEP89 quenched the two films, and PET-MAD relaxed them, and then, with every mass set to 25 u, melted the middle of the stack at 5000 K, held it at 3200 K for 4.5 ps, cooled it to 1400 K in 9 ps and then to 100 K, and relaxed it. r²SCAN at 500 eV (PAW, Γ point, dipole correction) then relaxed it for up to 12 steps, towards 0.12 eV/Å. Atoms tagged 0 stayed where the potentials put them, and those tagged 2 moved as one body. The undoped stacks' and crystalline oxides' values were calculated beforehand in the DFT code, with the same PAW files. A threshold shift is the vacuum step of a blank, which is the same stack with a layer of HfO₂, less this stack's. The blank's layer has as many cations as this one. What HSE06 adds to the blank is taken from a blank with eight. No cell was tested for whether bonds still join the silica to the hafnia.", "check_against_measurements": "At this dose the method failed its check. With La, Al and Y, mean shifts from the blank were 0.37 V off, where predicting no shift gives 0.29, though the three came out in the measured order. From the stack with no layer, which wasn't the check's zero, they were 0.20 V off. The measured values were interpolated or scaled from other doses, and the other elements and quantities are unchecked at this one. Measured with La alone, in other stacks: −55 mV for each 10¹⁴/cm² (Suarez-Segovia et al., IEEE Electron Device Letters), and −0.35 V from a cap of unknown dose (Sato et al., VLSI Symposium 2008). No measured shift was compared for W.", "limits": "There is no silicon channel, gate metal or fixed charge, and the layer was put at the interface by hand. The potentials have no explicit long-range electrostatics. PET-MAD's energies favour large dipoles more than r²SCAN's do, so it probably exaggerates differences between layers. The slab's free faces can set its gap. The melt's height is fixed by an assumed volume for each oxide, which the added thickness mostly repeats.", "note": "This is one small glass. Its step scatters from glass to glass by 0.6 to 1.2 V, depending on the layer, so only the mean of many is a prediction. A state's shares are as the DFT code divides it among the atoms, and another division would give other shares.", "zero_of_the_shifts": "The blank only adds HfO₂ to HfO₂, which should shift nothing, yet its vacuum step lies 0.41 ± 0.05 V from that of the stack with no layer, for an unknown cause. So the zero of these shifts is unsure by about that much, and those from the blank were mostly more negative than the measured ones.", "threshold_shift_of_all_cells_V": {"mean": -0.725, "standard_error": 0.071, "cells": 125, "mean_from_the_stack_with_no_layer": -0.318}, "r2SCAN": {"vacuum_step_hafnia_less_silica_eV": -1.332, "slab_gap_eV": 2.825, "highest_filled_state_shares": {"Si": 0.0, "O": 0.94, "Hf": 0.03, "La": 0.01, "W": 0.02}, "lowest_empty_state_shares": {"Si": 0.0, "O": 0.37, "Hf": 0.06, "La": 0.0, "W": 0.56}, "threshold_shift_V": -0.52, "largest_force_left_eV_per_angstrom": 0.068, "dopants": {"La": {"effective_coordination_number": 5.15, "oxygen_bond_angstrom": 2.422, "share_of_its_oxygens_on_Si": 0.23, "share_of_its_oxygens_on_Hf": 0.32}, "W": {"effective_coordination_number": 4.51, "oxygen_bond_angstrom": 1.832, "share_of_its_oxygens_on_Si": 0.11, "share_of_its_oxygens_on_Hf": 0.32}}, "Si_O_Si_bridges": 45, "oxygens_on_one_Si": 6, "O_O_bonds": 0}, "structure_from_the_learned_potentials": {"cell_angstrom": [10.5, 10.5, 32.0], "elements": "Si O O O O O O Si O Si O O Si O Si Si O O O O O O O Si O Si Si Si O Si O O Si O Si O O O Si Si O O O O O O Si Si O O O O O O Si Si O O O O O Si Si O O O O Si O Si O Si Hf O O Hf O O Hf Hf Hf O O Hf O O Hf O O O O O O Hf Hf O O Hf O O O O O O O O Hf O O Hf O O Hf Hf O O Hf O O O O O O Hf O Hf O O O Hf O O O Hf Hf Hf Hf O O O O O Hf Hf La O W O La O O O O O O O O La O O La O O O O W O W La O O O W W O O O O La O O O W", "tags": "111010101010111010011001010101100011111010010110000111001101001101000001211112221112221121212212111211121112221221221211222121111212212121212222111111111111111111111111111111111111111", "positions_angstrom": [[9.153, 4.923, 11.554], [1.318, 0.213, 10.939], [8.36, 2.823, 14.698], [4.388, 4.452, 6.159], [2.411, 6.818, 12.315], [7.135, 4.186, 6.092], [0.256, 8.694, 12.179], [8.097, 5.47, 6.468], [7.515, 2.276, 12.294], [2.338, 1.19, 5.904], [6.452, 1.396, 9.899], [5.652, 2.505, 7.537], [5.402, 7.317, 9.758], [6.881, 6.648, 9.962], [7.526, 3.439, 13.49], [0.326, 8.301, 8.529], [1.686, 0.021, 13.576], [5.387, 7.601, 8.137], [7.51, 8.94, 7.07], [6.254, 0.078, 12.216], [3.931, 4.717, 12.58], [2.685, 3.723, 7.872], [7.8, 0.941, 7.661], [1.258, 3.492, 10.947], [9.202, 10.196, 5.515], [6.296, 1.567, 11.491], [0.176, 9.542, 5.846], [3.218, 5.724, 11.488], [9.549, 5.746, 5.767], [2.7, 1.074, 11.041], [6.676, 8.979, 14.922], [5.148, 8.707, 5.875], [6.307, 1.23, 8.308], [0.181, 9.492, 7.461], [0.57, 10.329, 12.329], [4.978, 2.446, 11.799], [9.548, 8.345, 9.601], [4.27, 6.32, 10.376], [7.348, 5.295, 9.2], [5.132, 10.328, 6.132], [8.296, 4.787, 12.94], [1.743, 5.409, 5.932], [5.978, 4.854, 8.373], [2.155, 4.795, 10.664], [0.517, 6.892, 7.738], [3.303, 1.61, 9.626], [4.532, 3.323, 13.119], [0.481, 6.482, 6.164], [0.49, 7.967, 5.379], [2.345, 2.781, 5.446], [3.814, 0.568, 5.586], [5.314, 8.682, 10.638], [1.34, 7.99, 9.828], [9.861, 6.382, 11.354], [2.765, 4.144, 6.301], [6.256, 7.944, 6.806], [8.107, 4.474, 10.382], [5.954, 3.682, 13.859], [8.501, 5.274, 8.043], [3.763, 0.066, 11.667], [6.557, 0.323, 5.469], [7.849, 10.387, 6.4], [4.965, 9.532, 11.971], [9.735, 0.564, 12.69], [1.267, 0.123, 5.274], [0.98, 2.755, 9.519], [5.297, 0.058, 7.757], [2.272, 2.344, 8.617], [1.971, 1.234, 7.487], [5.749, 4.013, 6.983], [7.004, 6.656, 6.188], [0.017, 7.783, 10.832], [9.958, 2.236, 26.291], [9.772, 7.33, 22.414], [4.607, 4.039, 22.769], [0.444, 5.697, 22.584], [7.122, 0.591, 23.069], [3.56, 3.984, 26.717], [2.118, 7.483, 25.196], [4.708, 5.733, 26.283], [3.117, 0.514, 21.31], [1.77, 5.71, 20.983], [6.938, 9.534, 21.063], [9.956, 5.735, 26.299], [5.958, 5.734, 24.698], [6.0, 0.482, 26.665], [8.355, 0.566, 21.445], [9.742, 8.886, 14.975], [8.808, 7.486, 26.726], [4.96, 4.463, 17.096], [8.812, 0.492, 26.725], [1.852, 0.489, 23.029], [8.809, 3.984, 26.721], [4.707, 9.23, 26.289], [0.331, 9.14, 22.532], [0.708, 9.228, 24.714], [7.812, 0.791, 19.376], [0.545, 2.162, 22.624], [4.365, 2.208, 21.057], [0.751, 3.986, 26.664], [7.076, 7.513, 22.844], [7.164, 2.549, 21.206], [0.796, 7.705, 17.43], [3.236, 9.232, 24.902], [9.845, 4.876, 20.883], [7.134, 4.047, 23.118], [3.175, 3.916, 21.297], [8.487, 2.236, 24.902], [0.752, 0.485, 26.664], [7.373, 7.485, 25.192], [4.168, 0.033, 15.23], [3.56, 7.483, 26.716], [9.959, 9.234, 26.301], [5.787, 5.795, 22.522], [8.486, 9.237, 24.914], [3.232, 5.733, 24.9], [3.086, 7.483, 21.313], [0.714, 2.234, 24.708], [1.82, 3.983, 22.983], [4.604, 0.458, 22.792], [0.706, 5.738, 24.712], [3.239, 2.232, 24.907], [6.001, 3.99, 26.664], [5.687, 2.249, 22.619], [3.56, 0.481, 26.72], [5.671, 9.181, 22.611], [9.852, 0.462, 22.856], [1.716, 9.228, 21.057], [4.536, 7.438, 22.82], [7.374, 0.486, 25.197], [1.787, 7.424, 22.99], [8.485, 5.736, 24.911], [6.0, 7.48, 26.66], [8.194, 7.662, 20.764], [7.371, 3.986, 25.192], [0.866, 6.255, 19.046], [4.707, 2.233, 26.296], [3.047, 2.308, 16.609], [5.961, 2.24, 24.713], [8.444, 3.242, 17.776], [0.75, 7.485, 26.674], [5.961, 9.229, 24.707], [2.122, 3.983, 25.191], [2.123, 0.482, 25.193], [5.599, 10.082, 19.029], [3.304, 3.854, 19.175], [9.651, 7.855, 16.472], [7.731, 0.782, 16.53], [9.881, 4.447, 15.981], [10.331, 1.18, 17.954], [6.596, 7.556, 19.479], [8.502, 6.502, 16.592], [5.168, 8.754, 17.199], [4.622, 8.712, 13.292], [5.411, 1.912, 18.232], [4.421, 5.778, 20.893], [3.192, 0.282, 19.264], [1.735, 7.758, 14.19], [1.778, 0.024, 16.232], [3.816, 7.492, 15.412], [8.187, 0.27, 14.245], [3.574, 2.388, 14.052], [7.422, 5.478, 21.146], [1.855, 2.218, 21.102], [9.676, 7.102, 19.568], [2.273, 1.242, 15.017], [0.616, 4.82, 17.845], [4.151, 3.057, 17.791], [4.933, 6.554, 18.401], [9.536, 2.331, 21.171], [9.454, 9.41, 20.943], [4.324, 9.162, 20.987], [8.59, 1.499, 17.898], [4.93, 8.927, 15.318], [9.08, 9.099, 17.594], [2.766, 7.318, 19.223], [9.661, 3.968, 23.124], [0.92, 2.323, 15.003], [1.242, 9.82, 18.548], [0.272, 6.409, 15.212], [10.363, 3.848, 11.663], [2.151, 2.422, 11.819], [8.477, 3.932, 21.661]]}, "structure_after_r2SCAN": {"cell_angstrom": [10.5, 10.5, 32.0], "elements": "Si O O O O O O Si O Si O O Si O Si Si O O O O O O O Si O Si Si Si O Si O O Si O Si O O O Si Si O O O O O O Si Si O O O O O O Si Si O O O O O Si Si O O O O Si O Si O Si Hf O O Hf O O Hf Hf Hf O O Hf O O Hf O O O O O O Hf Hf O O Hf O O O O O O O O Hf O O Hf O O Hf Hf O O Hf O O O O O O Hf O Hf O O O Hf O O O Hf Hf Hf Hf O O O O O Hf Hf La O W O La O O O O O O O O La O O La O O O O W O W La O O O W W O O O O La O O O W", "tags": "111010101010111010011001010101100011111010010110000111001101001101000001211112221112221121212212111211121112221221221211222121111212212121212222111111111111111111111111111111111111111", "positions_angstrom": [[9.209, 4.966, 11.526], [1.436, 0.206, 10.876], [8.46, 2.894, 14.639], [4.388, 4.452, 6.159], [2.397, 6.844, 12.266], [7.135, 4.186, 6.092], [0.304, 8.757, 12.154], [8.097, 5.47, 6.468], [7.585, 2.347, 12.259], [2.338, 1.19, 5.904], [6.495, 1.417, 9.886], [5.652, 2.505, 7.537], [5.434, 7.349, 9.753], [6.898, 6.651, 9.955], [7.603, 3.51, 13.453], [0.326, 8.301, 8.529], [1.805, 0.062, 13.5], [5.387, 7.601, 8.137], [7.51, 8.94, 7.07], [6.337, 0.14, 12.193], [3.996, 4.796, 12.553], [2.685, 3.723, 7.872], [7.8, 0.941, 7.661], [1.298, 3.507, 10.935], [9.202, 10.196, 5.515], [6.362, 1.63, 11.47], [0.176, 9.542, 5.846], [3.239, 5.763, 11.458], [9.549, 5.746, 5.767], [2.781, 1.113, 11.008], [6.817, 9.015, 14.794], [5.148, 8.707, 5.875], [6.307, 1.23, 8.308], [0.181, 9.492, 7.461], [0.671, 10.379, 12.27], [5.062, 2.539, 11.748], [9.568, 8.366, 9.613], [4.284, 6.387, 10.367], [7.354, 5.294, 9.2], [5.132, 10.328, 6.132], [8.36, 4.87, 12.919], [1.743, 5.409, 5.932], [5.978, 4.854, 8.373], [2.21, 4.797, 10.638], [0.517, 6.892, 7.738], [3.361, 1.668, 9.596], [4.626, 3.412, 13.07], [0.481, 6.482, 6.164], [0.49, 7.967, 5.379], [2.345, 2.781, 5.446], [3.814, 0.568, 5.586], [5.407, 8.737, 10.595], [1.37, 8.017, 9.801], [9.916, 6.417, 11.331], [2.765, 4.144, 6.301], [6.256, 7.944, 6.806], [8.144, 4.496, 10.379], [6.038, 3.767, 13.821], [8.501, 5.274, 8.043], [3.88, 0.143, 11.623], [6.557, 0.323, 5.469], [7.849, 10.387, 6.4], [5.058, 9.589, 11.922], [9.871, 0.684, 12.597], [1.267, 0.123, 5.274], [0.987, 2.753, 9.523], [5.297, 0.058, 7.757], [2.272, 2.344, 8.617], [1.971, 1.234, 7.487], [5.749, 4.013, 6.983], [7.004, 6.656, 6.188], [0.069, 7.822, 10.829], [10.058, 2.419, 26.115], [9.891, 7.5, 22.252], [4.72, 4.227, 22.604], [0.564, 5.879, 22.403], [7.235, 0.772, 22.9], [3.66, 4.168, 26.541], [2.217, 7.666, 25.02], [4.808, 5.916, 26.108], [3.25, 0.701, 21.139], [1.909, 5.884, 20.812], [7.076, 9.702, 20.907], [10.056, 5.918, 26.123], [6.058, 5.917, 24.523], [6.1, 0.666, 26.489], [8.486, 0.728, 21.292], [9.838, 9.03, 14.876], [8.908, 7.669, 26.55], [5.08, 4.571, 16.901], [8.911, 0.675, 26.549], [1.969, 0.669, 22.857], [8.909, 4.167, 26.545], [4.806, 9.414, 26.113], [0.457, 9.31, 22.357], [0.807, 9.412, 24.538], [7.973, 0.941, 19.239], [0.672, 2.336, 22.448], [4.494, 2.397, 20.895], [0.851, 4.17, 26.488], [7.19, 7.687, 22.683], [7.286, 2.727, 21.031], [0.954, 7.811, 17.262], [3.335, 9.415, 24.726], [9.992, 5.016, 20.717], [7.246, 4.216, 22.941], [3.3, 4.103, 21.129], [8.587, 2.419, 24.726], [0.851, 0.668, 26.488], [7.473, 7.668, 25.016], [4.352, 0.108, 15.098], [3.659, 7.666, 26.54], [10.058, 9.418, 26.125], [5.906, 5.973, 22.346], [8.586, 9.42, 24.739], [3.332, 5.917, 24.724], [3.223, 7.66, 21.138], [0.814, 2.417, 24.532], [1.928, 4.167, 22.809], [4.727, 0.634, 22.614], [0.806, 5.921, 24.536], [3.338, 2.415, 24.731], [6.1, 4.173, 26.488], [5.808, 2.432, 22.443], [3.66, 0.664, 26.544], [5.794, 9.353, 22.437], [9.978, 0.634, 22.693], [1.85, 9.405, 20.894], [4.652, 7.608, 22.658], [7.474, 0.669, 25.021], [1.905, 7.599, 22.814], [8.585, 5.92, 24.735], [6.099, 7.663, 26.484], [8.337, 7.83, 20.58], [7.471, 4.17, 25.016], [1.022, 6.384, 18.863], [4.806, 2.416, 26.12], [3.197, 2.364, 16.504], [6.06, 2.423, 24.538], [8.608, 3.36, 17.629], [0.85, 7.669, 26.498], [6.061, 9.412, 24.531], [2.222, 4.166, 25.015], [2.223, 0.665, 25.017], [5.743, 10.241, 18.877], [3.459, 4.047, 19.013], [9.771, 7.957, 16.341], [7.904, 0.845, 16.425], [9.963, 4.565, 15.853], [10.506, 1.29, 17.816], [6.739, 7.704, 19.322], [8.594, 6.621, 16.452], [5.341, 8.876, 17.089], [4.696, 8.73, 13.214], [5.589, 2.093, 18.116], [4.558, 5.958, 20.723], [3.348, 0.463, 19.112], [1.896, 7.869, 14.158], [1.983, 0.045, 16.138], [3.975, 7.547, 15.382], [8.303, 0.349, 14.128], [3.675, 2.458, 13.978], [7.561, 5.65, 20.988], [1.983, 2.401, 20.935], [9.852, 7.24, 19.431], [2.41, 1.294, 14.928], [0.765, 4.945, 17.674], [4.292, 3.184, 17.653], [5.072, 6.682, 18.218], [9.665, 2.496, 21.009], [9.589, 9.574, 20.784], [4.455, 9.331, 20.828], [8.768, 1.616, 17.761], [5.085, 8.988, 15.208], [9.269, 9.184, 17.516], [2.911, 7.489, 19.049], [9.761, 4.162, 22.97], [1.033, 2.341, 14.951], [1.397, 9.906, 18.404], [0.356, 6.554, 15.108], [10.414, 3.89, 11.657], [2.196, 2.437, 11.799], [8.604, 4.104, 21.491]]}, "run_times": ["melt and quench of 2 cells with the learned potential PET-MAD, 64 runs (183 atoms): 2,870 to 6,989 s each on 4 vCPUs (AMD EPYC, Intel Xeon).", "r²SCAN relaxation, 127 runs (183 atoms): 169 to 1,057 s each on 16 vCPUs (AMD EPYC, Intel Xeon).", "HSE06 single point, 3 runs (183 atoms): 567 to 1,254 s each on 16 vCPUs (AMD EPYC, Intel Xeon)."]}